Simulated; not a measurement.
{"formula": "InGaAlSb3", "space_group": "Imm2", "property": "point defect", "of": {"defect": "Ga vacancy"}, "method": {"name": "HSE06 supercell at one k-point, with the atoms held where r²SCAN+rVV10 left them after a search in PBEsol, and corrected for its size", "program": "VASP 6.6.1, with our DFT code for the band gap and the permittivities, and pydefect 0.10.1 for the correction"}, "notes": ["Charges from +1 to −3 were calculated, in a supercell of 54 atoms whose images lie 13.3 Å apart. There, at one mean-value k-point, away from Γ, VASP relaxed 25 defect structures with PBEsol, and then, with r²SCAN+rVV10, the best at each charge that the defect held. A relaxation stops, often at its first step in the second functional, once it is predicted to gain under 4 meV more in the first or 8 meV in the second, and that gain is counted. One that runs out of steps may have up to 50 meV left. The size correction (after Kumagai and Oba) uses a static permittivity of 14.6 to 14.9 by axis.", "The remaining notes are on the crystal's structure and ground state.", "Without spin–orbit coupling, a narrow gap in r²SCAN+rVV10 of a compound of Sb, Te, Hg or Tl can be too wide as well as too narrow.", "With spin–orbit coupling a gap in r²SCAN+rVV10 is usually too narrow, so it needn't be nearer the real one than the gap without."], "caution": "Some of these results are doubtful; see the notes after them.", "structure": {"cell": {"a": 4.417, "b": 4.424, "c": 18.834}, "sites": [["In", "2a", 0, 0, 0], ["Ga", "2a", 0, 0, 0.3305], ["Al", "2a", 0, 0, 0.6705], ["Sb", "2b", 0, 0.5, 0.2509], ["Sb", "2b", 0, 0.5, 0.5911], ["Sb", "2b", 0, 0.5, 0.9095]], "relaxed_in": "r²SCAN+rVV10", "starting_structure": "a calculated one from the Materials Project"}, "values": {"host_band_gap_eV": 0.95}, "ground_state": {"method": "r²SCAN+rVV10", "program": "our DFT code", "energy_above_hull_meV_per_atom": 13, "magnetic_order": "none"}, "notes_on_the_results": {"notes": ["VASP then ran HSE06 on five of the defect's structures and on the perfect cell, with the atoms held. Those are the states that were stable in r²SCAN or might become so, and the hybrid hasn't tested any other charge. The valence-band top is the perfect cell's highest level, moved by r²SCAN's step from its k-point to the true top, and the gap of 0.9 eV is HSE06's by our DFT code. These values leave out spin–orbit coupling, which narrows the ground state's gap by 0.20 eV.", "The study in r²SCAN has these doubts. The closed shell at a charge of −1 came out unstable beside a stable open one, from whose structure it wasn't started. So a lower form or spin of it may have been missed, and its energy and levels aren't settled. That charge may be the lowest in mid-gap, so the energy there isn't settled. The hybrid ran only on its structures, so a level beside a charge of −1 isn't settled here either.", "A carrier is widely spread in the hybrid. In so small a cell its exchange with itself and the size correction then make its level too deep, so that isn't settled.", "As the Fermi level rises through the gap, the defect's charge seems to go from +1 to −2, then −3. (+1/−2) isn't settled, and came out 0.56 eV above the valence-band top and 0.38 eV below the conduction-band bottom. It takes more than one electron at once (negative U), and there the charge 0 lies 0.16 eV higher and −1 lies 0.16 eV higher. (−2/−3) isn't settled, and came out 0.75 eV above the valence-band top and 0.19 eV below the conduction-band bottom.", "Counting from the valence-band top, the study from r²SCAN+rVV10's energies, in the same gap, has (+1/−2) at 0.43 eV; (−2/−3) at 0.57 eV. Not all of that study's levels are settled.", "At a charge of −3, its 4 nearest Sb (at first 2.67 Å away) move by 0.2 to 0.5 Å inwards. At a charge of −2, with one unpaired electron and 52% of the atoms' spin on two Sb, its 4 nearest Sb (at first 2.67 Å away) move by 0.1 to 0.5 Å inwards. At a charge of +1, one Sb atom nearby moves 2.3 Å, into the empty site, and then has 3 Sb at 2.87 to 2.90 Å.", "At a charge of −2 a carrier has a wide orbital, which in so small a cell gains up to 0.08 eV too much by exchange with itself, so it may be bound that much less.", "At a charge of −1 or above, the vacancy's holes can bond the anions around it in many ways. So further starting structures brought those anions together, or moved one towards the empty site. The most promising new structures, if any, were also relaxed in r²SCAN+rVV10, and count where it finds them clearly lower. A still lower one isn't ruled out. That near the conduction-band bottom, and at so high a charge, (−2/−3) may not lie in the gap at all, given the error of the correction for the cell's size.", "At a charge of +1 it has in effect become Sb on Ga's site beside a vacancy of Sb. No barrier to that change was calculated, so a plain vacancy may persist, with other levels. Only the nearest neighbours are listed, so longer bonds may be left out."], "on_the_method": {"known_error": "This sort of defect wasn't checked systematically, but donors' levels deeper than 0.1 eV were 0.3 eV from measured ones on average, and anion vacancies' 0.5 eV."}}, "run_times": {"this_property": ["Our DFT code, r²SCAN single point, 2 runs (6 atoms): 11 s (48 k-points) and 31 s (200 k-points) on 4 vCPUs (AMD EPYC).", "Our DFT code, r²SCAN single point with band energies, 2 runs (6 atoms, 147 k-points): 13 s (bands at 4 k-points) and 29 s (bands at 110 k-points) on 4 vCPUs (AMD EPYC).", "Our DFT code, HSE06 single point with band energies (6 atoms, 72 k-points, bands at 2 k-points): 49 s on 16 vCPUs (AMD EPYC).", "Our DFT code, r²SCAN single point with band energies (6 atoms, 147 k-points, bands at 4 k-points): 10 s on 4 vCPUs (AMD EPYC).", "Our DFT code, r²SCAN DFPT Γ-point phonons, permittivity and Born charges with their ground state (6 atoms, 200 k-points, further k-points of its own for the field's response): 73 s on 16 vCPUs (AMD EPYC).", "pydefect, finite-size charge corrections, 32 runs: 2 to 3 s each on 4 vCPUs, summing to 69 s.", "Its runs, timed or not, include those on the perfect crystal, and the semilocal search for the defect's structures."]}}